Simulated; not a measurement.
{"formula": "Ba3Nb16O23", "space_group": "Cmmm", "property": "surface energy and work function", "of": {"face": "(1 0 0)", "terminations": ["Nb7O8, with Nb7O8 at 2.10 Å beneath it as cut", "Ba3Nb2O7, with Nb7O8 at 2.07 Å beneath it as cut"]}, "method": {"name": "r²SCAN on a slab", "program": "dft", "known_error": "In our r²SCAN tests, work functions were 0.2 eV too low on average and up to 0.7 (37 faces of 16 crystals), and five elements' mean surface energies within 21% of measurement; compounds' are untested."}, "notes": ["The surface stress is rough: in our test on one face of a metal, it went from 0.8 to 1.9 N/m with the mesh and the thickness.", "The slab's two sides differ, so its energy and stress are their means, and any pair of numbers is in the order of the terminations.", "The slab is bare and stoichiometric. A learned potential (PET-OMat) chose its cut and starting positions, from which r²SCAN relaxed it, with its middle held. A reconstruction may have been missed, and no other thickness was tried."], "structure": {"cell": {"a": 12.492, "b": 20.965, "c": 4.167}, "sites": [["Ba", "2a", 0, 0, 0], ["Ba", "4i", 0, 0.201, 0], ["Nb", "4h", 0.3274, 0, 0.5], ["Nb", "4j", 0, 0.3989, 0.5], ["Nb", "8p", 0.1711, 0.3983, 0], ["Nb", "8q", 0.1667, 0.3048, 0.5], ["Nb", "8q", 0.169, 0.101, 0.5], ["O", "2c", 0.5, 0, 0.5], ["O", "4g", 0.334, 0, 0], ["O", "4h", 0.1596, 0, 0.5], ["O", "4i", 0, 0.4035, 0], ["O", "4j", 0, 0.1032, 0.5], ["O", "4j", 0, 0.2988, 0.5], ["O", "8p", 0.1598, 0.3005, 0], ["O", "8p", 0.1615, 0.0993, 0], ["O", "8q", 0.1665, 0.1996, 0.5]], "relaxed_in": "r²SCAN", "starting_structure": "a calculated one from the Materials Project", "slab": {"atoms": 84, "thickness_A": 12.5, "surface_cell": {"a": 4.17, "b": 20.96, "gamma": 90.0}}}, "values": {"mean_surface_energy_J_per_m2": 1.26, "work_function_eV": [3.0, 2.02], "mean_tensile_surface_stress_averaged_over_directions_N_per_m": 2.6, "outer_atoms_move_out_from_slab_middle_A": [{"O": {"least": -0.06, "greatest": 0.4}, "Nb": -0.03}, {"Ba": -0.17, "Nb": -0.09, "O": -0.01}]}, "ground_state": {"method": "r²SCAN", "program": "dft", "energy_above_hull_meV_per_atom": 0, "magnetic_order": "none"}, "notes_on_the_results": {"notes": ["The cut breaks 13.7 Ba–O (2.88 to 2.94 Å), 9.2 Nb–Nb (2.87 to 3.02 Å) and 8.0 Nb–O (2.09 to 2.16 Å) bonds per nm², for the two new faces together."]}, "run_times": {"this_property": ["The learned potential PET-OMat, first guess at the structure, which DFT may not use (42 atoms): 9 s on 4 vCPUs (Intel Xeon).", "The learned potential PET-OMat, screening and relaxations of candidate slabs, 4 runs: from 51 s (at most 112 atoms, 1 face) to 3.7 min (at most 200 atoms, 9 faces) on 16 vCPUs, summing to 9.1 min.", "r²SCAN relaxation in a fixed cell (42 atoms, 27 k-points, cell with vacuum, 6 steps): 4 s on one H100 GPU.", "r²SCAN relaxation in a fixed cell, 2 runs (cell with vacuum, 7 steps): 64 s (42 atoms, 27 k-points) and 86 s (84 atoms, 18 k-points) on 16 vCPUs (AMD EPYC).", "r²SCAN single point (42 atoms, 65 k-points, cell with vacuum): 4 s on one H100 GPU.", "r²SCAN single point, 5 runs: from 61 s (42 atoms, 65 k-points, cell with vacuum) to 89 s (42 atoms, 455 k-points) on 16 vCPUs (AMD EPYC), summing to 6.5 min.", "Together these used 4.8 vCPU-hours and 8 s of an H100.", "These runs were for 3 cuts of its faces together."]}}